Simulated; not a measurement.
{"formula": "HgP2", "space_group": "R3m", "property": "electronic permittivity and Born charges", "method": {"name": "HSE06 perturbation theory, with the ions held, on the structure from r²SCAN+rVV10", "program": "dft", "known_error": "In our tests of HSE06 on 19 crystals without moments, the electronic permittivity was typically 2% from the measured one, and at worst 35% too low."}, "notes": ["Those differ slightly, which adds to the error of any difference between the runs, and can by itself fail a check.", "The indices and the reflectance, at normal incidence, hold well below the gap and above the vibrations, and the polarisability is by Clausius and Mossotti's relation. A single permittivity is a mean over directions, and the single index and the reflectance follow from the mean electronic permittivity. The principal indices are listed lowest first, and the birefringence is their spread.", "Tensors have x along a and y in the plane of a and b, and a Born tensor is that of the atom at its site's listed position, with a row for each direction of the field. An element's sites are numbered in the structure's order.", "The structure's stability wasn't tested in HSE06.", "The values leave out spin–orbit coupling.", "The remaining notes are on the crystal's structure and ground state.", "Without spin–orbit coupling, a narrow gap in r²SCAN+rVV10 of a compound of Sb, Te, Hg or Tl can be too wide as well as too narrow."], "caution": "Some of these results are doubtful; see the notes after them.", "structure": {"cell": {"a": 3.263, "c": 22.164}, "sites": [["Hg", "3a", 0, 0, 0], ["P", "3a", 0, 0, 0.1975], ["P", "3a", 0, 0, 0.4753]], "relaxed_in": "r²SCAN+rVV10", "starting_structure": "a calculated one from the Alexandria database"}, "values": {"electronic_permittivity": 17.5, "refractive_index": 4.18, "principal_refractive_indices": [3.291, 4.558, 4.558], "birefringence": 1.267, "reflectance_below_the_gap": 0.377, "electronic_polarisability_Å3_per_formula_unit": 13.8, "electronic_permittivity_tensor": [[20.8, 0, 0], [0, 20.8, 0], [0, 0, 10.8]], "born_charges_e": [{"site": "Hg", "mean": 0.15, "tensor": [[0.3, 0, 0], [0, 0.3, 0], [0, 0, -0.16]]}, {"site": "P1", "mean": 0.0, "tensor": [[-0.01, 0, 0], [0, -0.01, 0], [0, 0, 0.01]]}, {"site": "P2", "mean": -0.14, "tensor": [[-0.29, 0, 0], [0, -0.29, 0], [0, 0, 0.15]]}]}, "ground_state": {"method": "r²SCAN+rVV10", "program": "dft", "energy_above_hull_meV_per_atom": 41, "magnetic_order": "none"}, "notes_on_the_results": {"notes": ["The field's first k-mesh was too coarse, so HSE06's response is from a finer one.", "Where the gap without exact exchange is narrow or closed, as it is here, HSE06's electronic permittivity can be far off.", "The remaining notes are on the crystal's structure and ground state.", "Another structure of this formula, one built by analogy with a form of CdP₂, in space group Pna2_1, lies 37 meV per atom below the crystal."]}, "run_times": {"this_property": ["HSE06 single point (3 atoms, 121 k-points): 8 s on 16 vCPUs (AMD EPYC).", "HSE06 DFPT permittivity and Born charges with their ground state (3 atoms, 121 k-points): 4.4 min on 16 vCPUs (AMD EPYC).", "HSE06 DFPT permittivity and Born charges with their ground state (3 atoms, 675 k-points, 2,640-point non-uniform k-mesh for the field's response in a reduced basis, 4×4×4 k-mesh for the exact exchange in that response): 22 min on 32 vCPUs (AMD EPYC).", "r²SCAN DFPT permittivity and Born charges with their ground state (3 atoms, 121 k-points): 39 s on 4 vCPUs (AMD EPYC).", "r²SCAN DFPT permittivity and Born charges with their ground state (3 atoms, 432 k-points, 4,000-point k-mesh for the density and further k-points of its own for the field's response): 1.9 min on 4 vCPUs (AMD EPYC).", "Together these used 13 vCPU-hours."]}}